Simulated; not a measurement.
{"formula": "C9H10BrIO", "space_group": "P-1", "property": "band gap", "method": {"name": "HSE06, without phonons or spin–orbit coupling, but for the values that name the coupling", "program": "dft", "known_error": ""}, "notes": ["HSE06's band edges were sought on its k-mesh, at points where the ground state's bands lie at or near their edges, and where its own levels pointed to a narrower gap. So a place that symmetry doesn't fix is usually taken from those bands, and is only rough.", "The change that spin–orbit coupling makes to the gap is from HSE06 made self-consistent with it.", "Coordinates of k are in the reciprocal axes of the conventional cell."], "structure": {"cell": {"a": 7.931, "b": 8.353, "c": 8.993, "alpha": 106.12, "beta": 90.26, "gamma": 116.7}, "sites": [["C", "2i", 0.0102, 0.3094, 0.3586], ["C", "2i", -0.0077, 0.6365, 0.7741], ["C", "2i", 0.1044, 0.3192, 0.1054], ["C", "2i", 0.1092, 0.212, 0.3731], ["C", "2i", 0.2002, 0.2211, 0.1234], ["C", "2i", 0.2079, 0.1669, 0.2547], ["C", "2i", 0.2411, 0.9151, 0.3379], ["C", "2i", 0.3323, 0.0749, 0.2669], ["C", "2i", 0.473, 0.7753, 0.638], ["H", "2i", 0.0666, 0.658, 0.5483], ["H", "2i", 0.0714, 0.5621, 0.7857], ["H", "2i", 0.1042, 0.3596, 0.0009], ["H", "2i", 0.1122, 0.1728, 0.4779], ["H", "2i", 0.0973, 0.8136, 0.2764], ["H", "2i", 0.234, 0.9715, 0.4615], ["H", "2i", 0.3286, 0.8434, 0.3299], ["H", "2i", 0.3843, 0.8426, 0.6306], ["H", "2i", 0.4019, 0.666, 0.6935], ["H", "2i", 0.5116, 0.2919, 0.4804], ["O", "2i", 0.354, -0.0097, 0.1111], ["I", "2i", 0.3634, 0.1422, 0.9615], ["Br", "2i", 0.3275, 0.3337, 0.7754]], "relaxed_in": "r²SCAN+rVV10", "starting_structure": "a measured one from the Crystallography Open Database"}, "values": {"band_gap_eV": 3.62, "gap_type": "indirect", "valence_top_at": "zone-boundary point k = (0, 0.5, −0.5)", "conduction_bottom_at": "zone-boundary point k = (0.5, −0.5, 0)", "least_direct_gap_eV": 3.65, "least_direct_gap_at": "near k = (0.2, 0.46, −0.32)", "band_gap_with_spin_orbit_eV": 3.61, "least_direct_gap_with_spin_orbit_eV": 3.65}, "ground_state": {"method": "r²SCAN+rVV10", "program": "dft", "energy_above_hull_meV_per_atom": 214, "band_gap_eV": 2.78, "band_gap_with_spin_orbit_eV": 2.77, "magnetic_order": "none"}, "run_times": {"this_property": ["HSE06 single point with band energies (44 atoms, 3×3×3 k-mesh, bands at 8 k-points): 34 s on 32 vCPUs (Intel Xeon).", "HSE06 single point with band energies (44 atoms, 8 k-points, bands at 2 k-points): 20 s on 16 vCPUs (AMD EPYC).", "HSE06+SOC single point with band energies (44 atoms, 8 k-points, bands at 2 k-points): 1.9 min on 32 vCPUs (Intel Xeon).", "Together these used 83 vCPU-minutes."]}}